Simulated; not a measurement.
{"formula": "Sr2FeOsO6", "space_group": "Fm-3m", "property": "quasiparticle band gap", "method": {"name": "G₀W₀ from HSE06, without phonons or spin–orbit coupling", "program": "VASP 6.6.1", "known_error": "In our tests on 15 magnetic insulators of 3d metals, G₀W₀ from HSE06 was within 0.45 eV of the measured gap, mostly an optical one, in five of divalent manganese, and 0.8 to 1.8 eV too wide in the others, but in one more, which r²SCAN leaves nearly without a gap, it was 1.1 eV too narrow."}, "notes": ["The remaining notes are on the crystal's structure and ground state.", "A real form can lie above another if it is made at high pressure or temperature. DFT can also misrank two forms, as r²SCAN puts rutile above anatase, and hcp Co above bcc.", "The magnetic orders were compared without spin–orbit coupling, which is strong on Os, and can change which is lowest.", "r²SCAN+U can choose the wrong magnetic order, or give one to a crystal that really has none."], "caution": "The crystal's structure or ground state is in some doubt; see the notes after the results.", "values": {"band_gap_eV": null}, "structure": {"cell": {"a": 7.88}, "sites": [["Sr", "8c", 0.25, 0.25, 0.25], ["Fe", "4a", 0, 0, 0], ["Os", "4b", 0.5, 0.5, 0.5], ["O", "24e", 0.2531, 0, 0]], "relaxed_in": "r²SCAN+U (U = 2.5 eV on Fe)", "starting_structure": "a calculated one from the Materials Project"}, "ground_state": {"method": "r²SCAN+U", "program": "our DFT code", "energy_above_hull_meV_per_atom": 8, "band_gap_eV": 0.65, "band_gap_with_spin_orbit_eV": 0.59, "magnetic_order": "antiferromagnetic"}, "notes_on_the_results": {"notes": ["G₀W₀ gives no result, since VASP's run in HSE06 ended with no gap, and so would screen the crystal as a metal. The ground state has a gap, so that run probably settled in another state.", "The remaining notes are on the crystal's structure and ground state.", "The crystal lies 8 meV per atom above another structure of this formula, one from our own calculations in space group I4/m.", "In its magnetic order, a distortion strains the crystal by up to 0.8%, which is averaged out in the structure that is given.", "The crystal has moments on Os, which has no U, and in our tests on such compounds the gap in r²SCAN+U was typically a third of HSE06's."]}, "run_times": {"this_property": ["VASP, ground state for G₀W₀, unfinished (20 atoms, 2 k-points): 6.6 min on 16 vCPUs (AMD EPYC)."]}}